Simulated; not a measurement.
{"formula": "Zr3TaFe4", "space_group": "P4/mmm", "property": "relaxed structure and formation energy", "method": {"name": "r²SCAN", "program": "dft", "known_error": "On magnetic metals in our tests, it missed measured formation enthalpies by 0.08 eV per atom and volumes by 2% on average. Its competing phases and elements may have used any of our builds. Put on one zero, their energies agreed within 0.13 meV per atom in nine of ten, but about one magnetic run in fifty ended in another state."}, "notes": ["A learned potential took the relaxation's first steps, and DFT finished it. No distortion of lower symmetry was looked for, except any that an order of spins or orbitals brings, so the crystal may be unstable against one.", "The values with spin–orbit coupling rest on a further run, with no atom moved and the spins started along c. All the others leave it out.", "The hull is built from a list of measured and predicted phases of these elements, in the same method. Most of those were relaxed by a learned potential and then loosely by DFT, which in a few left the potential's cell as it was.", "In our tests the cohesive energies of 22 transition metals missed by 0.4 eV per atom on average, and a compound carries its elements' errors in proportion.", "The states at the Fermi level are averaged over about 0.1 eV.", "A label such as Zr1 counts that element's sites, in the structure's order.", "The formation energy is relative to ω-Zr (lower in r²SCAN than its usual form), bcc Ta and ferromagnetic bcc Fe.", "Our list of phases has no other structure of this formula, so none was compared.", "r²SCAN puts the magnetic metals Cr, Fe and Co too low in energy beside many of their compounds, so one that has been made can seem unstable, most of all where that element is among its competing phases. In our tests, the formation energies of CoSb, Co₂P, Zr₂Co, HfCo₂, FeGe, FeSi and Cr₃Si lay about 0.1 to 0.2 eV per atom above measured ones, but those of Pt's alloys with Cr or Fe (CrPt₃, FePt, FePt₃ and Fe₃Pt) lay about as far below.", "r²SCAN can give a metal moments that are too large, or that the real one lacks, and can choose the wrong order."], "caution": "Some of these results are doubtful; see the notes after them.", "values": {"formation_energy_eV_per_atom": -0.032, "energy_above_hull_meV_per_atom": 119, "cohesive_energy_eV_per_atom": 5.49, "band_gap_eV": 0.0, "states_at_fermi_level_per_eV_per_atom": 0.49, "unenhanced_sommerfeld_coefficient_mJ_per_K2_per_mol_of_atoms": 1.16, "density_g_per_cm3": 9.0, "volume_Å3_per_atom": 15.64, "magnetic_order": "antiferromagnetic", "kind_of_order_is_decided_in_this_method": true, "net_moment_μB_per_formula_unit": 0.0, "formation_energy_with_spin_orbit_eV_per_atom": -0.036, "band_gap_with_spin_orbit_eV": 0.0, "states_at_fermi_level_with_spin_orbit_per_eV_per_atom": 0.48, "dimensions_of_bonding": 3, "is_polar": false, "nearest_neighbours_Å": {"Ta–Fe": 2.65, "Zr–Fe": 2.73}, "neighbours": {"Zr1": "8 Fe at 2.75 Å and 6 Zr (4 at 3.13 and 2 at 3.22 Å)", "Zr2": "8 Fe (4 at 2.73 and 4 at 2.80 Å), 5 Zr (4 at 3.13 and 1 at 3.22 Å) and 1 Ta at 3.16 Å", "Ta": "8 Fe at 2.65 Å, 4 Ta at 3.13 Å and 2 Zr at 3.16 Å", "Fe1": "8 Zr (4 at 2.73 and 4 at 2.75 Å) and 4 Fe at 3.13 Å", "Fe2": "4 Ta at 2.65 Å, 4 Zr at 2.80 Å and 5 Fe (1 at 2.91 and 4 at 3.13 Å)"}, "lowest_mixture_of_other_formulas": [{"formula": "ZrFe2", "space_group": "Fd-3m", "share_of_atoms": 0.75, "formation_energy_eV_per_atom": -0.199, "structure_is_from": "the Materials Project"}, {"formula": "Ta", "space_group": "P-42_1m", "share_of_atoms": 0.125, "formation_energy_eV_per_atom": -0.01, "lies_below_the_elements_reference": true, "structure_is_from": "the Materials Project"}, {"formula": "Zr", "share_of_atoms": 0.125}], "energy_above_that_mixture_meV_per_atom": 119}, "structure": {"cell": {"a": 3.132, "c": 12.758}, "sites": [["Zr", "1a", 0, 0, 0], ["Zr", "2g", 0, 0, 0.2521], ["Ta", "1b", 0, 0, 0.5], ["Fe", "2h", 0.5, 0.5, 0.1276], ["Fe", "2h", 0.5, 0.5, 0.386]], "relaxed_in": "r²SCAN", "before_relaxation": {"source": "a calculated one from the Alexandria database", "space_group": "P4/mmm", "cell": {"a": 3.133, "c": 12.688}, "sites": [["Zr", "1a", 0, 0, 0], ["Zr", "2g", 0, 0, 0.2526], ["Ta", "1b", 0, 0, 0.5], ["Fe", "2h", 0.5, 0.5, 0.1275], ["Fe", "2h", 0.5, 0.5, 0.3854]]}}, "notes_on_the_results": {"notes": ["In its magnetic order, a distortion strains the crystal by up to 1.0%, which is averaged out in the structure that is given."]}, "run_times": {"relaxation_and_ground_state": ["The learned potential PET-OMat, first guess at the structure, which DFT may not use (8 atoms): 11 s on 4 vCPUs (AMD EPYC).", "r²SCAN single point, 3 runs (8 atoms, spin-polarised): from 22 s (72 k-points) to 44 s (324 k-points, light settings) on 4 vCPUs (AMD EPYC), summing to 1.7 min.", "r²SCAN single point, 2 runs (16 atoms, spin-polarised, light settings): 18 s (200 k-points) and 2.1 min (196 k-points) on 16 vCPUs (AMD EPYC).", "r²SCAN relaxation, 6 runs (spin-polarised): from 16 s (8 atoms, 288 k-points, 5 steps) to 38 s (16 atoms, 144 k-points, 6 steps) on 16 vCPUs (AMD EPYC), summing to 2.6 min.", "r²SCAN single point, 19 runs: from 8 s (8 atoms, 324 k-points, light settings) to 57 s (8 atoms, 784 k-points, spin-polarised) on 4 vCPUs (AMD EPYC), summing to 8.0 min.", "r²SCAN single point, 16 runs (16 atoms, spin-polarised): from 10 s (200 k-points, light settings) to 49 s (392 k-points) on 16 vCPUs (AMD EPYC), summing to 5.3 min.", "r²SCAN single point with band energies (16 atoms, 392 k-points, bands at 187 k-points, spin-polarised): 79 s on 16 vCPUs (AMD EPYC).", "r²SCAN single point with density of states (16 atoms, 135 k-points, 1,080-point k-mesh for the density of states, spin-polarised): 31 s on 16 vCPUs (AMD EPYC).", "r²SCAN+SOC single point with density of states (16 atoms, 135 k-points, 1,080-point k-mesh for the density of states): 2.3 min on 16 vCPUs (AMD EPYC).", "Together these used 4.5 vCPU-hours."]}}